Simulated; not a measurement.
{"formula": "CsSmMnSe3", "space_group": "Cmcm", "property": "refractive index and optical absorption", "method": {"name": "r²SCAN+rVV10 by independent particles, moved to HSE06's gap, without excitons, local fields, phonons or spin–orbit coupling", "program": "our DFT code", "known_error": "We have no test on magnets or with 4f electrons held in the core, and in our tests on 54 other crystals with direct gaps over 1.2 eV, it missed the refractive index measured below the gap by 3% on average."}, "notes": ["In a magnet one shift for all transitions is crude, and those within an ion's own shell, which colour many such crystals, are missing. The 4f electrons of Sm are held in the core, so every transition from or to them is missing, and the real crystal can absorb light below these onsets.", "The onsets share the error of HSE06's gap. In our tests on eight chalcogenides of divalent manganese, HSE06 missed the measured gap by 0.3 eV on average, and was about 1 eV too narrow in the one oxide.", "The remaining notes are on the crystal's structure and ground state.", "Sm is calculated as trivalent, with its 4f electrons held in the core, so their moment and levels are left out. Its PAW file is pslibrary's, regenerated with an added f projector that was set by agreement with VASP.", "Sm's empty 4f level may really lie below the conduction band, and narrow the gap.", "Without a U, the gap in r²SCAN+rVV10 of a compound with moments on an open d shell can be several times too narrow.", "r²SCAN+rVV10 can choose the wrong magnetic order, or give one to a crystal that really has none."], "values": {"refractive_index_at_long_wavelengths": 2.27, "electronic_permittivity": 5.16, "refractive_index_at_589_nm": 2.42, "refractive_index_at_589_nm_by_polarisation": {"along a": 2.47, "along b": 2.26, "along c": 2.52}, "birefringence_at_long_wavelengths": 0.178, "birefringence_at_589_nm": 0.257, "abbe_number": 10, "onset_of_direct_absorption_at_1_per_μm_eV": 3.1, "onset_above_band_gap_eV": 0.22, "onset_of_direct_absorption_at_10_per_μm_eV": 3.2, "direct_absorption_at_589_nm_per_μm": 0, "efficiency_of_an_ideal_solar_cell_0.5_μm_thick_by_direct_absorption_percent": 3.5}, "structure": {"cell": {"a": 4.231, "b": 15.733, "c": 11.189}, "sites": [["Cs", "4c", 0, 0.2606, 0.25], ["Sm", "4a", 0, 0, 0], ["Mn", "4c", 0, 0.5403, 0.25], ["Se", "4c", 0, 0.947, 0.25], ["Se", "8f", 0, 0.3786, 0.5593]], "relaxed_in": "r²SCAN+rVV10", "starting_structure": "a measured one from the Crystallography Open Database"}, "ground_state": {"method": "r²SCAN+rVV10", "program": "our DFT code", "energy_above_hull_meV_per_atom": 0, "magnetic_order_without_4f_moments": "antiferromagnetic"}, "notes_on_the_results": {"notes": ["Every transition is moved up by 0.86 eV, which makes the least direct gap 2.92 eV, as in HSE06. The band gap in HSE06 is 2.88 eV, and without phonons nothing is absorbed between the two.", "The transition across r²SCAN+rVV10's least direct gap is forbidden or nearly so: its Kane energy 2|p|²/m is under 0.01 eV. The first transition at that point whose mean Kane energy is 1 eV or more lies 2.01 eV higher.", "Some polarisation reaches 1 per μm at 3.09 eV, and at 3.24 eV all of them do, a spread of 0.15 eV. By axis, it is first reached at 3.09 eV along a, 3.24 eV along b and 3.09 eV along c.", "Up to 10 eV, the mean ε₂, smoothed, has peaks of 5.0 at 3.7 eV, 4.3 at 4.2 eV, 5.3 at 5.2 eV and 7.1 at 6.9 eV.", "Sunlight (AM1.5G) offers 2.6 mA/cm² above the band gap of 2.88 eV, of which a film 500 nm thick on a mirror, with no reflection at its front, absorbs 1.5. With only the radiative loss of a perfect absorber with that gap, a film's efficiency would be 3.5%."]}, "run_times": {"this_property": ["Our DFT code, HSE06 single point with band energies (24 atoms, 12 k-points, bands at 7 k-points, spin-polarised): 15 min on 32 vCPUs (AMD EPYC).", "Our DFT code, r²SCAN+rVV10 single point with independent-particle optics, 2 runs (24 atoms, 60 k-points, spin-polarised): 73 s (1 k-point for the optics, 86 empty bands) and 1.7 h (170 empty bands) on 16 vCPUs (AMD EPYC).", "Together these used 35 vCPU-hours."]}}